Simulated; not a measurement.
{"formula": "TlBa7(BO3)6", "space_group": "R-3", "property": "relaxed structure and formation energy", "method": {"name": "r²SCAN", "program": "dft", "known_error": "On oxides and halides in our tests, it missed measured formation enthalpies by 0.07 eV per atom and volumes by 1% on average. Its competing phases and elements may have used any of our builds. Put on one zero, their energies agreed within 0.13 meV per atom in nine of ten, but about one magnetic run in fifty ended in another state."}, "notes": ["A learned potential took the relaxation's first steps, and DFT finished it. No distortion of lower symmetry was looked for, except any that an order of spins or orbitals brings, so the crystal may be unstable against one.", "The values with spin–orbit coupling rest on a further run, with no atom moved and the spins started along c. All the others leave it out.", "The hull is built from a list of measured and predicted phases of these elements, in the same method. Most of those were relaxed by a learned potential and then loosely by DFT, which in a few left the potential's cell as it was.", "Without spin–orbit coupling, which lowers free atoms of Tl, Pb, Bi and Po, the cohesive energy is too high.", "The states at the Fermi level are averaged over about 0.1 eV.", "A label such as Ba1 counts that element's sites, in the structure's order.", "Our list of phases has no other structure of this formula, so none was compared.", "Without a U, r²SCAN can turn an insulating oxide or halide with moments into a metal.", "r²SCAN can give a metal moments that are too large, or that the real one lacks, and can choose the wrong order."], "caution": "Some of these results are doubtful; see the notes after them.", "values": {"formation_energy_eV_per_atom": -2.781, "energy_above_hull_meV_per_atom": 7, "cohesive_energy_eV_per_atom": 6.05, "band_gap_eV": 0.0, "states_at_fermi_level_per_eV_per_atom": 0.37, "unenhanced_sommerfeld_coefficient_mJ_per_K2_per_mol_of_atoms": 0.87, "density_g_per_cm3": 5.19, "volume_Å3_per_atom": 15.18, "magnetic_order": "ferromagnetic", "kind_of_order_is_decided_in_this_method": false, "net_moment_μB_per_formula_unit": 1.0, "formation_energy_with_spin_orbit_eV_per_atom": -2.778, "band_gap_with_spin_orbit_eV": 0.0, "states_at_fermi_level_with_spin_orbit_per_eV_per_atom": 0.37, "dimensions_of_bonding": 3, "is_polar": false, "nearest_neighbours_Å": {"B–O": 1.37, "Tl–O": 2.28, "Ba–O": 2.67}, "neighbours": {"Tl": "6 O at 2.28 Å [TlO₆ octahedron, angles 81 to 99°]", "Ba1": "6 O at 2.67 Å [BaO₆ octahedron, angles 84 to 96°]", "Ba2": "9 O at 2.67 to 3.15 Å", "B": "3 O (2 at 1.37 and 1 at 1.40 Å)", "O1": "1 B at 1.37 Å and 4 Ba at 2.76 to 3.13 Å", "O2": "1 B at 1.40 Å, 1 Tl at 2.28 Å (B–O–Tl 131°) and 3 Ba (1 at 2.80, 1 at 2.81 and 1 at 3.15 Å)", "O3": "1 B at 1.37 Å and 3 Ba (2 at 2.67 and 1 at 2.70 Å)"}, "shortest_distances_of_other_pairs_Å": {"Ba–B": 3.16, "Tl–Ba": 3.66}, "lowest_mixture_of_other_formulas": [{"formula": "TlBa3(BO3)3", "space_group": "R-3", "share_of_atoms": 0.5, "formation_energy_eV_per_atom": -2.658, "structure_is_by_analogy": true}, {"formula": "Ba3(BO3)2", "space_group": "C2/c", "share_of_atoms": 0.43, "formation_energy_eV_per_atom": -3.026, "structure_is_from": "our own calculations"}, {"formula": "BaB2O4", "space_group": "P2_1/c", "share_of_atoms": 0.055, "formation_energy_eV_per_atom": -2.903, "structure_is_from": "our own calculations"}, {"formula": "O2", "space_group": "C2/m", "share_of_atoms": 0.016, "formation_energy_eV_per_atom": -0.028, "structure_is_from": "the Materials Project"}], "energy_above_that_mixture_meV_per_atom": 7}, "structure": {"cell": {"a": 13.148, "c": 9.734}, "sites": [["Tl", "3a", 0, 0, 0], ["Ba", "3b", 0, 0, 0.5], ["Ba", "18f", 0.0405, 0.4664, 0.8038], ["B", "18f", 0.0576, 0.1976, 0.7487], ["O", "18f", 0.0033, 0.2535, 0.6924], ["O", "18f", 0.0393, 0.1682, 0.8882], ["O", "18f", 0.0429, 0.8682, 0.6732]], "relaxed_in": "r²SCAN", "before_relaxation": {"source": "a guess, made by putting other elements into another crystal's structure, and relaxing or resizing it with learned potentials", "space_group": "R-3", "cell": {"a": 13.145, "c": 9.693}, "sites": [["Tl", "3a", 0, 0, 0], ["Ba", "3b", 0, 0, 0.5], ["Ba", "18f", 0.0391, 0.4662, 0.8038], ["B", "18f", 0.0565, 0.1981, 0.7491], ["O", "18f", 0.0039, 0.2555, 0.691], ["O", "18f", 0.0365, 0.1692, 0.889], ["O", "18f", 0.0432, 0.8695, 0.6757]]}}, "notes_on_the_results": {"notes": ["Through its 6 O, Tl shares faces with 6 Ba, and corners with 6 B. Through its 6 O, Ba1 shares corners with 12 Ba (Ba–O–Ba 108 to 132°) and 6 B. Through its 9 O, Ba2 shares faces with 1 Tl and 2 Ba, edges with 5 Ba and 3 B, and corners with 6 Ba and 3 B. Through its 3 O, B shares edges with 3 Ba, and corners with 1 Tl and 4 Ba.", "The formation energy is relative to hcp Tl, bcc Ba, α-rhombohedral B and O₂ molecules.", "The relaxed crystal is itself among the listed phases, one built by analogy with a form of Ba₇SnB₆O₁₈.", "The magnetic order is undecided, since the lowest states are too close to rank with confidence.", "Its Fermi level lies less than 0.1 eV below a gap of about 2.8 eV, with 1 hole between them for every 32 atoms. A functional without exact exchange, or a high symmetry, can spread out a carrier that the real crystal traps."]}, "run_times": {"relaxation_and_ground_state": ["The learned potential PET-MAD, first guess at the structure, which DFT may not use (32 atoms): 20 s on 4 vCPUs (AMD EPYC).", "r²SCAN single point, 12 runs: from 6 s to 30 s (both of those: 32 atoms, 54 k-points, spin-polarised, light settings) on 16 vCPUs, summing to 3.2 min.", "r²SCAN relaxation (32 atoms, 100 k-points, spin-polarised, 6 steps): 30 s on 16 vCPUs (Intel Xeon).", "r²SCAN single point with band energies, 3 runs (32 atoms, 6×6×6 k-mesh, spin-polarised): from 45 s (bands at 15 k-points) to 79 s (bands at 89 k-points) on 16 vCPUs (Intel Xeon), summing to 3.0 min.", "r²SCAN single point with density of states (32 atoms, 54 k-points, 432-point k-mesh for the density of states, spin-polarised): 41 s on 16 vCPUs (Intel Xeon).", "r²SCAN+SOC single point with density of states (32 atoms, 54 k-points, 432-point k-mesh for the density of states): 3.4 min on 16 vCPUs (Intel Xeon).", "Together these used 2.9 vCPU-hours."]}}